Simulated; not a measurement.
{"formula": "CsFeCl4", "space_group": "Pnma", "property": "surface energy and band edges", "of": {"face": "(1 0 0)", "termination": "Cl, with Cs at 0.56 Å beneath it as cut"}, "method": {"name": "r²SCAN+U+rVV10 (U = 2.5 eV on Fe) on a slab, with HSE06 for the band edges that are marked so", "program": "dft", "known_error": "Magnets with a gap are untested, and on ten faces of other crystals ionisation energies were on average 0.8 eV too low in r²SCAN and 0.4 eV off in HSE06, and up to 1.7 and 1.1 too low. No slab in those tests had a U."}, "notes": ["The slab was started in the crystal's magnetic order, and no other was tried at the face.", "The band edges are the crystal's own, and leave out the face's states in the gap.", "The moments are sizes, for each element's outermost atoms, however deep those lie. Each is within a sphere whose radius is about 0.4 of its atom's shortest bond, so a change in that bond at the face changes the value by that alone.", "The cut breaks 15.4 Cs–Cl (3.50 to 3.83 Å) bonds per nm², for the two new faces together.", "With a U, the d or f electrons at a face may have several states, and no other was sought.", "The slab is bare and stoichiometric. A learned potential (PET-OMat) chose its cut and starting positions, from which r²SCAN+U+rVV10 relaxed it, with its middle held. A reconstruction may have been missed.", "The remaining notes are on the crystal's structure and ground state.", "In our tests on five chlorides and bromides, the gap in r²SCAN with a U was up to 1.5 eV too narrow.", "r²SCAN+U+rVV10 can choose the wrong magnetic order, or give one to a crystal that really has none."], "caution": "Some of these results are doubtful; see the notes after them.", "values": {"surface_energy_J_per_m2": 0.2, "ionisation_energy_eV": 7.09, "electron_affinity_eV": 4.26, "ionisation_energy_hse06_eV": 7.65, "electron_affinity_hse06_eV": 3.95, "gap_at_face_eV": 2.64, "filled_surface_states_above_valence_top_eV": 0.19, "tensile_surface_stress_averaged_over_directions_N_per_m": 0.1, "outer_atoms_move_out_from_slab_middle_A": {"Cl": 0.02}, "moment_within_spheres_of_topmost_atoms_μB": {"Fe": 3.91}, "their_moment_within_spheres_in_the_crystal_μB": {"Fe": 3.9}}, "structure": {"cell": {"a": 11.643, "b": 7.02, "c": 9.254}, "sites": [["Cs", "4c", 0.1796, 0.25, 0.173], ["Fe", "4c", 0.0726, 0.25, 0.6926], ["Cl", "4c", 0.2281, 0.25, 0.5567], ["Cl", "4c", 0.4111, 0.25, 0.9311], ["Cl", "8d", 0.0824, -0.0013, 0.8353]], "relaxed_in": "r²SCAN+U+rVV10 (U = 2.5 eV on Fe)", "starting_structure": "a measured one from the Crystallography Open Database", "slab": {"atoms": 48, "thickness_A": 23.3, "surface_cell": {"a": 7.02, "b": 9.25, "gamma": 90.0}}}, "ground_state": {"method": "r²SCAN+U+rVV10", "program": "dft", "energy_above_hull_meV_per_atom": 9, "magnetic_order": "antiferromagnetic"}, "notes_on_the_results": {"notes": ["Another cut of this face, which the learned potential puts about as low or lower, wasn't calculated to the end or failed a check."]}, "run_times": {"this_property": ["The learned potential PET-OMat, first guess at the structure, which DFT may not use (24 atoms): 12 s on 4 vCPUs (AMD EPYC).", "The learned potential PET-OMat, screening and relaxations of candidate slabs, 4 runs: from 96 s (at most 96 atoms, 1 face) to 8.4 min (at most 96 atoms, 12 faces) on 16 vCPUs, summing to 16 min.", "r²SCAN+U+rVV10 relaxation in a fixed cell, 6 runs (6 k-points, spin-polarised, cell with vacuum): from 37 s (24 atoms, 5 steps) to 4.1 min (72 atoms, 8 steps) on 16 vCPUs (AMD EPYC), summing to 12 min.", "r²SCAN+U+rVV10 single point, 11 runs (spin-polarised): from 15 s (24 atoms, 18 k-points) to 71 s (72 atoms, 6 k-points, cell with vacuum) on 16 vCPUs (AMD EPYC), summing to 6.1 min.", "r²SCAN+U+rVV10 single point with band energies, 3 runs (spin-polarised): from 15 s (24 atoms, 12 k-points, bands at 1 k-point) to 2.7 min (72 atoms, 6 k-points, bands at 14 k-points, cell with vacuum) on 16 vCPUs (AMD EPYC), summing to 4.5 min.", "HSE06 single point with band energies (24 atoms, 12 k-points, bands at 1 k-point, spin-polarised): 81 s on 32 vCPUs (Intel Xeon).", "HSE06 single point, 2 runs (4 k-points, spin-polarised, cell with vacuum): 81 s (24 atoms) and 2.8 min (48 atoms) on 16 vCPUs (AMD EPYC).", "Together these used 12 vCPU-hours.", "These runs were for 4 cuts of its faces together."]}}